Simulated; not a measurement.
{"formula": "Ti2V4As3N3", "space_group": "C2/c", "property": "plasma frequency and Fermi velocity", "method": {"name": "r²SCAN", "program": "The DFT code and BoltzTraP2 26.3.1", "known_error": "In our tests on 28 metals, its plasma frequencies missed the measured ones by 13% in the median and were mostly too high, most of all in the magnets Fe and FeSn, at 1.7 and 2.6 times the measured."}, "notes": ["BoltzTraP2 interpolated the bands from 1514 irreducible k-points. The sums over the Fermi surface are at 300 K, without spin–orbit coupling. The plasma frequency is Drude's, unscreened. All electrons are taken to have one mean free path λ, which isn't calculated. Correlations that make electrons heavier are left out.", "These are the figures of the magnetic order that is given, and can change much with that order.", "The remaining notes are on the crystal's structure and ground state.", "r²SCAN can give a metal moments that are too large, or that the real one lacks, and can choose the wrong order."], "structure": {"cell": {"a": 9.403, "b": 5.436, "c": 11.868, "beta": 105.35}, "sites": [["Ti", "8f", 0.0529, 0.0846, 0.9032], ["V", "8f", 0.1125, 0.4213, 0.0868], ["V", "8f", 0.2185, 0.414, 0.4134], ["As", "4e", 0, 0.5678, 0.25], ["As", "8f", 0.1742, 0.0917, 0.2496], ["N", "4c", 0.25, 0.25, 0], ["N", "8f", 0.0808, 0.2429, 0.5001]], "relaxed_in": "r²SCAN", "starting_structure": "a calculated one from the Open Quantum Materials Database"}, "values": {"plasma_frequency_eV": 1.94, "rms_fermi_velocity_1e5_m_per_s": 2.04, "resistivity_times_mean_free_path_1e-16_ohm_m2": 28.1, "lowest_plasma_frequency_eV": 1.91, "highest_plasma_frequency_eV": 1.99, "resistivity_times_mean_free_path_along_best_axis_1e-16_ohm_m2": 27.2, "resistivity_times_mean_free_path_along_worst_axis_1e-16_ohm_m2": 29.4}, "ground_state": {"method": "r²SCAN", "program": "dft", "energy_above_hull_meV_per_atom": 126, "magnetic_order": "antiferromagnetic"}, "notes_on_the_results": {"notes": ["The plasma frequency is 1.99 eV at 3° from [101], 1.93 along b and 1.91 at 11° from [10−1], with a root mean square of 1.94. On their own k-mesh, these sums have 0.43 states per eV and atom at the Fermi level.", "The resistivity times λ is 27.2 × 10⁻¹⁶ Ω m² at 8° from the normal to the bc plane, 27.7 along b and 29.4 at 8° from c, with a harmonic mean of 28.1."]}, "run_times": {"this_property": ["r²SCAN single point with band energies, 9 runs (24 atoms, 288 k-points, spin-polarised): from 2.2 min (bands at 72 k-points) to 10 min (bands at 505 k-points) on 16 vCPUs (Intel Xeon), summing to 47 min.", "BoltzTraP2, band interpolation and Boltzmann transport, 4 runs (24 atoms, 22 bands): from 4 s (72 irreducible k-points) to 16 s (1,514 irreducible k-points) on 4 vCPUs (AMD EPYC), summing to 29 s.", "Together these used 13 vCPU-hours."]}}